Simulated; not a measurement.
{"series": "Wet etching by HCl, with 3 further water molecules: M(OH)–OMOH", "what_changes": "the element M", "about": "These values are gathered from the members' own records, and the series may have further members that aren't given here. A pair of members is compared in the methods that have both. The methods disagree on it if two put it in opposite orders, each by more than any stated margin, and it's otherwise too close to tell if one is within that margin. Signs are counted likewise. A percentage is null where the mean size is within the margin. Agreement between methods doesn't show that they're right.", "quantities": [{"quantity": "the free-energy barrier at 25 °C, in kJ/mol, as the largest rise from the separate reactants, their complex or an intermediate", "methods_and_checks": ["Each cluster is a free molecule, whose name gives the bond that breaks after a dash, or as atoms 1 and 2 of its SMILES, and one step's rate isn't a film's etch rate. The functionals' values are def2-TZVPD single points by PySCF 2.15.1, in SMD water unless another continuum is named, on B3LYP-D4's structures, which a learned potential proposed, and with B3LYP-D4's vibrations. Any CCSD(T) is Psi4 1.11's DLPNO, with MP2's correction to the basis limit and ωB97M-V's solvation. The separate reactants are the cluster alone, and the etchant with its waters, each at 1 mol/L but for water, which is pure. Every method's barrier is along the path whose top is the lowest found by ωB97M-V, though it may start from a minimum beside that path, and every method's highest free energy is on that same path, which needn't be the lowest by the other methods. These calculations missed their check against measurements. ωB97M-V's barriers are 13 kJ/mol (17%) off on average for molecules in water, and order 49 of 53 clearly different pairs rightly, but its differences are about as far off as the measured ones are large. Against films' etch rates it's 27 kJ/mol (30%) off for Si, Ge and their compounds, and 44 (54%) too low for metals' oxides. It orders only 24 of 35 clear pairs of films rightly, and wrongly makes nitride faster than silica in dilute HF, and Ge slower than Si in H₂O₂.", "The etchant's parts start together, and the cost of bringing them together from a dilute bath is left out.", {"for": ["Sn(OH)–OSnOH"], "about": "A metal starts with at most four neighbours here, fewer than it has in many solids, and so may react far more easily than its film. Its levels include its uptake of water, which is taken to be fast, so they aren't like for like with a nonmetal's. It can take up only the case's own few waters, which it shares with any second metal, so it may still have too few."}], "members": [{"member": "Ge(OH)–OGeOH", "note": "Associative. Its zero leaves out the coming together of Cl⁻ and H₃O⁺ from a dilute bath, whose free energy is +22 kJ/mol by ωB97M-V at 1 mol/L, from three waters round each.", "ωB97M-V": 22.3, "PBE0-D3(BJ)": 26.0, "r²SCAN-D4": 26.9, "LC-ωPBE-D3(BJ)": 25.6, "ωB97M-V in C-PCM": 24.3}, {"member": "Sn(OH)–OSnOH", "note": "Binding first. Its zero leaves out the coming together of Cl⁻ and H₃O⁺ from a dilute bath, whose free energy is +22 kJ/mol by ωB97M-V at 1 mol/L, from three waters round each. Its record lists a doubt.", "ωB97M-V": 21.6, "PBE0-D3(BJ)": 22.9, "r²SCAN-D4": 21.9, "LC-ωPBE-D3(BJ)": 18.5, "ωB97M-V in C-PCM": 15.3}], "agreement": {"margin": 4.0, "all methods": {"on_each_member's_sign": {"agree": 2, "disagree": 0}, "on_each_pair's_order": {"agree": 0, "disagree": 0, "too_close_to_tell": 1}}, "PBE0-D3(BJ) against ωB97M-V": {"on_each_member's_sign": {"agree": 2, "disagree": 0}, "on_each_pair's_order": {"agree": 0, "disagree": 0, "too_close_to_tell": 1}, "mean_difference": 2.5, "mean_absolute_difference_as_percent_of_the_mean_size": 11.4, "mean_absolute_difference_in_changes_between_members_as_percent_of_their_mean_size": null}, "r²SCAN-D4 against ωB97M-V": {"on_each_member's_sign": {"agree": 2, "disagree": 0}, "on_each_pair's_order": {"agree": 0, "disagree": 0, "too_close_to_tell": 1}, "mean_difference": 2.45, "mean_absolute_difference_as_percent_of_the_mean_size": 11.2, "mean_absolute_difference_in_changes_between_members_as_percent_of_their_mean_size": null}, "LC-ωPBE-D3(BJ) against ωB97M-V": {"on_each_member's_sign": {"agree": 2, "disagree": 0}, "on_each_pair's_order": {"agree": 0, "disagree": 0, "too_close_to_tell": 1}, "mean_difference": 0.1, "mean_absolute_difference_as_percent_of_the_mean_size": 14.6, "mean_absolute_difference_in_changes_between_members_as_percent_of_their_mean_size": null}, "ωB97M-V in C-PCM against ωB97M-V": {"on_each_member's_sign": {"agree": 2, "disagree": 0}, "on_each_pair's_order": {"agree": 0, "disagree": 0, "too_close_to_tell": 1}, "mean_difference": -2.15, "mean_absolute_difference_as_percent_of_the_mean_size": 18.9, "mean_absolute_difference_in_changes_between_members_as_percent_of_their_mean_size": null}}}, {"quantity": "the path's highest free energy above the separate reactants at 25 °C, in kJ/mol", "methods_and_checks": ["Each cluster is a free molecule, whose name gives the bond that breaks after a dash, or as atoms 1 and 2 of its SMILES, and one step's rate isn't a film's etch rate. The functionals' values are def2-TZVPD single points by PySCF 2.15.1, in SMD water unless another continuum is named, on B3LYP-D4's structures, which a learned potential proposed, and with B3LYP-D4's vibrations. Any CCSD(T) is Psi4 1.11's DLPNO, with MP2's correction to the basis limit and ωB97M-V's solvation. The separate reactants are the cluster alone, and the etchant with its waters, each at 1 mol/L but for water, which is pure. Every method's barrier is along the path whose top is the lowest found by ωB97M-V, though it may start from a minimum beside that path, and every method's highest free energy is on that same path, which needn't be the lowest by the other methods. These calculations missed their check against measurements. ωB97M-V's barriers are 13 kJ/mol (17%) off on average for molecules in water, and order 49 of 53 clearly different pairs rightly, but its differences are about as far off as the measured ones are large. Against films' etch rates it's 27 kJ/mol (30%) off for Si, Ge and their compounds, and 44 (54%) too low for metals' oxides. It orders only 24 of 35 clear pairs of films rightly, and wrongly makes nitride faster than silica in dilute HF, and Ge slower than Si in H₂O₂.", "The etchant's parts start together, and the cost of bringing them together from a dilute bath is left out.", {"for": ["Sn(OH)–OSnOH"], "about": "A metal starts with at most four neighbours here, fewer than it has in many solids, and so may react far more easily than its film. Its levels include its uptake of water, which is taken to be fast, so they aren't like for like with a nonmetal's. It can take up only the case's own few waters, which it shares with any second metal, so it may still have too few."}]}, {"quantity": "the free energy of the whole reaction with the neutral reagent, between separate molecules with no explicit water at 25 °C, in kJ/mol", "methods_and_checks": ["Each cluster is a free molecule, whose name gives the bond that breaks after a dash, or as atoms 1 and 2 of its SMILES, and one step's rate isn't a film's etch rate. The functionals' values are def2-TZVPD single points by PySCF 2.15.1, in SMD water unless another continuum is named, on B3LYP-D4's structures, which a learned potential proposed, and with B3LYP-D4's vibrations. Any CCSD(T) is Psi4 1.11's DLPNO, with MP2's correction to the basis limit and ωB97M-V's solvation. The separate reactants are the cluster alone, and the etchant with its waters, each at 1 mol/L but for water, which is pure.", "Against eight measured equilibria, ωB97M-V's net reactions are 28 kJ/mol (109%) too favourable for the four in which HF replaces a borate's OH, and 6 (47%) off on average for the rest."], "members": [{"member": "Ge(OH)–OGeOH", "ωB97M-V": -45.2, "PBE0-D3(BJ)": -48.7, "r²SCAN-D4": -45.7, "LC-ωPBE-D3(BJ)": -39.5, "CCSD(T)": -42.1, "ωB97M-V in C-PCM": -33.1}, {"member": "Sn(OH)–OSnOH", "ωB97M-V": -80.0, "PBE0-D3(BJ)": -82.9, "r²SCAN-D4": -77.8, "LC-ωPBE-D3(BJ)": -74.8, "CCSD(T)": -72.2, "ωB97M-V in C-PCM": -63.7}], "agreement": {"margin": 4.0, "all methods": {"on_each_member's_sign": {"agree": 2, "disagree": 0}, "on_each_pair's_order": {"agree": 1, "disagree": 0}}, "PBE0-D3(BJ) against ωB97M-V": {"on_each_member's_sign": {"agree": 2, "disagree": 0}, "on_each_pair's_order": {"agree": 1, "disagree": 0}, "mean_difference": -3.2, "mean_absolute_difference_as_percent_of_the_mean_size": 5.1, "mean_absolute_difference_in_changes_between_members_as_percent_of_their_mean_size": 1.7}, "r²SCAN-D4 against ωB97M-V": {"on_each_member's_sign": {"agree": 2, "disagree": 0}, "on_each_pair's_order": {"agree": 1, "disagree": 0}, "mean_difference": 0.85, "mean_absolute_difference_as_percent_of_the_mean_size": 2.2, "mean_absolute_difference_in_changes_between_members_as_percent_of_their_mean_size": 7.8}, "LC-ωPBE-D3(BJ) against ωB97M-V": {"on_each_member's_sign": {"agree": 2, "disagree": 0}, "on_each_pair's_order": {"agree": 1, "disagree": 0}, "mean_difference": 5.45, "mean_absolute_difference_as_percent_of_the_mean_size": 8.7, "mean_absolute_difference_in_changes_between_members_as_percent_of_their_mean_size": 1.4}, "CCSD(T) against ωB97M-V": {"on_each_member's_sign": {"agree": 2, "disagree": 0}, "on_each_pair's_order": {"agree": 1, "disagree": 0}, "mean_difference": 5.45, "mean_absolute_difference_as_percent_of_the_mean_size": 8.7, "mean_absolute_difference_in_changes_between_members_as_percent_of_their_mean_size": 13.5}, "ωB97M-V in C-PCM against ωB97M-V": {"on_each_member's_sign": {"agree": 2, "disagree": 0}, "on_each_pair's_order": {"agree": 1, "disagree": 0}, "mean_difference": 14.2, "mean_absolute_difference_as_percent_of_the_mean_size": 22.7, "mean_absolute_difference_in_changes_between_members_as_percent_of_their_mean_size": 12.1}}}]}